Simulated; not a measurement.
{"formula": "BaAg2SiSe4", "space_group": "I222", "property": "piezoelectric response", "method": {"name": "r²SCAN+rVV10, from the Berry phases and stresses of strained cells, the Born charges and the vibrations at Γ, at 0 K, with the response to a field in r²SCAN", "program": "dft", "known_error": "In our tests of r²SCAN on three crystals like wurtzite, d₃₃ was 2 to 20% from the measured one, and a soft crystal's coefficients, or those whose electrons' and atoms' parts largely cancel, can be much further off."}, "notes": ["The coefficients are the independent ones of one domain, in Voigt's notation, with x along a and y in the plane of a and b. e is for a held strain, and d for a free crystal. Both change sign in the inverted crystal.", "The remaining notes are on the crystal's structure and ground state.", "r²SCAN+rVV10 puts Cu's and Ag's filled d levels too high, so such a compound's gap is typically 0.6 to 1.1 eV too narrow, and can close."], "caution": "Some of these results are doubtful; see the notes after them.", "values": {"largest_longitudinal_e_C_per_m2": 0.06, "largest_longitudinal_d_pC_per_N": 1.7, "largest_shear_d_pC_per_N": 8.4, "size_of_hydrostatic_d_pC_per_N": 0.0, "largest_longitudinal_g_mV_m_per_N": 17.0, "largest_thickness_coupling_k2_percent": 0.1, "largest_shear_thickness_coupling_k2_percent": 0.3, "largest_clamped_film_e31f_C_per_m2": 0.14, "largest_harvesting_figure_GPa": 0.16, "e_C_per_m2": {"e14": -0.01, "e25": 0.14, "e36": 0.03}, "d_pC_per_N": {"d14": -0.4, "d25": 8.4, "d36": 1.0}, "elastic_constants_GPa": {"C11": 99.3, "C12": 46.8, "C13": 33.5, "C22": 53.4, "C23": 26.1, "C33": 52.4, "C44": 15.2, "C55": 16.6, "C66": 25.1}}, "structure": {"cell": {"a": 7.004, "b": 7.204, "c": 8.172}, "sites": [["Ag", "4i", 0, 0, 0.3116], ["Ba", "2b", 0.5, 0, 0], ["Si", "2d", 0, 0.5, 0], ["Se", "8k", 0.1869, 0.3115, 0.8436]], "relaxed_in": "r²SCAN+rVV10", "starting_structure": "a calculated one, made by putting other elements into a structure from the Materials Project or the Crystallography Open Database and relaxing it with the learned potential PET-OMat"}, "ground_state": {"method": "r²SCAN+rVV10", "program": "dft", "energy_above_hull_meV_per_atom": 0, "magnetic_order": "none"}, "notes_on_the_results": {"notes": ["The longitudinal e is largest in size along (x, y, z) = (0.58, 0.58, 0.58), at +0.06 C/m². Of that, −0.34 comes from the electrons with the atoms held, and +0.40 from the atoms' shifts.", "A plate's most nearly longitudinal thickness vibration has a coupling k² of up to 0.1%, with the plate's normal along (x, y, z) = (0.46, 0.59, 0.66). Along it, the static permittivity with the cell held is 11.6, and the stiffness against stretching is 65 GPa. A shear thickness vibration's k² is up to 0.3%, with the normal along (x, y, z) = (0.00, 0.64, 0.77). Its motion is along (x, y, z) = (1.00, 0.00, 0.00), with an e of 0.08 C/m² in size and a stiffness at zero field of 20.1 GPa. The static permittivity along that normal is 11.6.", "In a film that its substrate holds in the plane, the transverse coefficient e₃₁,f, which is the charge on its faces for a stretch in the plane, is up to 0.14 C/m² in size, with the film's normal along b. With that normal, e₃₁,f is −0.14 C/m² for a stretch along (x, y, z) = (0.71, 0.00, −0.71), against +0.14 for one across that. Of the −0.14, +0.27 comes from the electrons with the atoms held, and −0.41 from the atoms' shifts, to which the vibration at 70 cm⁻¹ (54% Ag, 32% Se and 12% Ba, by kinetic energy) gives −0.23. The harvesting figure e₃₁,f²/ε is up to 0.16 GPa, with the normal along b, where the film's relative permittivity is 13.6.", "In size, the largest longitudinal d is 1.7 pC/N, along (x, y, z) = (0.58, 0.58, 0.58). The largest voltage coefficient g of a plate with electrodes on its faces, which is d over the free crystal's permittivity, both along its normal, is 17.0 mV m/N, along (x, y, z) = (0.59, 0.54, 0.60). The largest shear coefficient of any cut is 8.4 pC/N in size, with the field along b, and the shear in the plane normal to the field. The crystal isn't polar, so an equal pressure on all sides gives no polarisation.", "The electrons' and the atoms' parts largely cancel, so e and the figures that follow from it are rough."]}, "run_times": {"this_property": ["r²SCAN+rVV10 finite-difference Γ-point phonons with their ground state (8 atoms, 108 k-points): 97 s on 16 vCPUs (Intel Xeon).", "r²SCAN DFPT permittivity and Born charges with their ground state (8 atoms, 108 k-points, further k-points of its own for the field's response): 34 s on 16 vCPUs (AMD EPYC).", "r²SCAN+rVV10 single point with Berry-phase polarisation (8 atoms, 7×7×7 k-mesh): 37 s on 4 vCPUs (Intel Xeon).", "r²SCAN+rVV10 single point with Berry-phase polarisation, 6 runs (8 atoms, 7×7×7 k-mesh): 15 to 30 s each on 16 vCPUs (Intel Xeon), summing to 2.4 min.", "Together these used 75 vCPU-minutes."]}}